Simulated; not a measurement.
{"formula": "KRhF6", "space_group": "R-3", "property": "magnetocrystalline anisotropy and orbital moments", "method": {"name": "r²SCAN with spin–orbit coupling, in the projected form, by second variation, and then self-consistently", "program": "dft", "known_error": "Our tests hardly cover such a crystal, and so don't give its error. r²SCAN has no unique form for spins that can tilt. On 60 random magnets with small cells, in the DFT code but with older PAW data and coarser k-meshes, the spin–orbit part in its multicollinear form, which we trust less, differed from the projected form's by a median of 21%, and had the other sign for 6."}, "notes": ["These values belong to the calculated collinear order, which may well not be the real one, and another order would have others.", "With 4d and 5d ions we have set three insulators against measurements, whose sizes are uncertain by a factor of two or three. For SrRu₂O₆ and NaOsO₃ r²SCAN gave the measured easy axis, but a smaller size, by up to about five times, or fifteen with canting left out. For (NH₄)₂ReF₆, with rubidium standing in for its ammonium, it gave about twice the size that a powder's susceptibility suggests, and the other sign.", "The anisotropy is for 0 K, and includes the dipolar energy. We haven't tested the orbital moments against measurements.", "The remaining notes are on the crystal's structure and ground state.", "r²SCAN can choose the wrong magnetic order, or give one to a crystal that really has none."], "caution": "The crystal's structure or ground state is in some doubt; see the notes after the results.", "structure": {"cell": {"a": 7.405, "c": 7.244}, "sites": [["K", "3a", 0, 0, 0], ["Rh", "3b", 0, 0, 0.5], ["F", "18f", 0.0639, 0.2288, 0.651]], "relaxed_in": "r²SCAN", "starting_structure": "a calculated one from the Materials Project"}, "values": {"anisotropy_constant_MJ_per_m3": 0.96, "anisotropy_energy_meV_per_magnetic_atom": 0.68, "easy_axis": "[1 −0.01 0.52]", "hard_axis": "[−0.49 0.01 1]", "direction_is_clear_of_the_known_error": null, "orbital_moments_μB": {"spins along [1 −0.01 0.52]": {"Rh": 0.137, "F": 0.015}, "spins along [0.51 1 0]": {"Rh": 0.137, "F": 0.013}}}, "ground_state": {"method": "r²SCAN", "program": "dft", "energy_above_hull_meV_per_atom": 0, "magnetic_order": "antiferromagnetic"}, "notes_on_the_results": {"notes": ["In the calculated order, spins are opposed in 2/3 of the Rh–Rh pairs at 4.91 Å and in 2/3 at 6.45 Å. The real crystal's pattern can be another.", "These values may be far off, even in sign, since it is an insulator whose Rh has 3 of one spin's d orbitals, and 1 of the other's, over 80% full. If its 4d or 5d ion has four d electrons, as its orbitals' occupations suggest, spin–orbit coupling may really cancel the moment.", "Spin–orbit coupling is added to the collinear state by second variation, and then self-consistently. In r²SCAN the spin moments within atomic spheres are Rh ±1.00; F ±0.12 and ±0.09 μB. Without spin–orbit coupling, and on a rough k-mesh, the gap is about 0.4 eV. With the coupling, the narrowest in the self-consistent runs is 0.38 eV.", "The easiest direction comes out as [1 −0.01 0.52]. Spins along [0.51 1 0] cost 0.68 meV per magnetic atom more, and along [−0.49 0.01 1], the hardest, 11.63. The barrier between the first two is K = 0.96 MJ/m³. The order has less symmetry than the crystal, and this is for the domain whose spins are reversed by the shortest step along [211] and kept by that along [1 −1 −1].", "In meV per magnetic atom, the energy along [0.51 1 0] less that along [1 −0.01 0.52] is made of +0.61 from spin–orbit coupling in second variation, +0.07 from making it self-consistent and +0.00 from the dipolar fields between the atoms (without a sample's shape). Half the change in each element's spin–orbit energy is K +0.00, Rh +0.68, F −0.05. That splits what two elements cause together equally between them, and would add up to the first part if second order were exact.", "Orbital moments are means over a site's atoms, projected on orthogonalised (Löwdin) atomic orbitals, in second variation, and positive where parallel to the atom's spin.", "The dipolar part is summed over the spin density of the run without spin–orbit coupling. It leaves out each atom's field on itself, taking an atom to be all the points that lie nearest to it.", "In its projected form, r²SCAN sees the spin density only along the direction that is being tested, so a tilt of the spins away from that direction has no exchange field.", "The finest k-mesh has 576 points, with a smearing of 0.05 eV. The directions are compared by their free energies at that smearing. The PAW data and the cutoff, of 627 eV, are the defaults of the DFT code.", "The remaining notes are on the crystal's structure and ground state.", "In its magnetic order, a distortion strains the crystal by up to 1.1% and shifts atoms by up to 0.03 Å, which is averaged out in the structure that is given.", "Without a U, the gap in r²SCAN of a compound with moments on an open d shell can be several times too narrow.", "The ground state leaves out spin–orbit coupling, which is strong on Rh, and can change or remove the moments, and with them the order and any gap."]}, "run_times": {"this_property": ["r²SCAN single point (16 atoms, 72 k-points, spin-polarised): 13 s on 16 vCPUs (Intel Xeon).", "NumPy and SciPy, dipolar sum over the spin density: 3 s on 16 vCPUs (Intel Xeon).", "r²SCAN single point with force-theorem magnetic anisotropy, continued from the converged state (16 atoms, 72 k-points, 576-point k-mesh for the non-self-consistent bands, spin-polarised): 1.9 min on 16 vCPUs (Intel Xeon).", "r²SCAN+SOC single point, 6 runs (16 atoms, 576 k-points, non-collinear): 4.6 to 6.5 min each on 16 vCPUs (Intel Xeon), summing to 33 min.", "Together these used 9.3 vCPU-hours."]}}